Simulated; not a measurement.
{"formula": "OsTe2Cl12", "space_group": "P-1", "property": "relaxed structure and formation energy", "method": {"name": "r²SCAN+rVV10", "program": "dft", "known_error": "On crystals of molecules or chains in our tests, it missed measured formation enthalpies by 0.07 eV per atom and volumes by 3% on average. Its competing phases and elements may have used any of our builds. Put on one zero, their energies agreed within 0.13 meV per atom in nine of ten, but about one magnetic run in fifty ended in another state."}, "notes": ["A learned potential took the relaxation's first steps, and DFT finished it. No distortion of lower symmetry was looked for, except any that an order of spins or orbitals brings, so the crystal may be unstable against one.", "The values with spin–orbit coupling rest on a further run, with no atom moved and the spins started along c. All the others leave it out.", "The hull is built from a list of measured and predicted phases of these elements, in the same method. Most of those were relaxed by a learned potential and then loosely by DFT, which in a few left the potential's cell as it was.", "In our tests the cohesive energies of 22 transition metals missed by 0.4 eV per atom on average, and a compound carries its elements' errors in proportion.", "The cohesive energy is relative to free atoms, and not to free molecules.", "A label such as Cl1 counts that element's sites, in the structure's order.", "The formation energy is relative to hcp Os, trigonal Te and Cl₂ molecules.", "Its gap is called direct or indirect in the zone of the magnetic cell, which is twice as large as the crystal's primitive cell and folds its bands.", "Without a U, the gap in r²SCAN+rVV10 of a compound with moments on an open d shell can be several times too narrow.", "The magnetic orders were compared without spin–orbit coupling, which is strong on Os, and can change which is lowest.", "r²SCAN+rVV10 can choose the wrong magnetic order, or give one to a crystal that really has none."], "caution": "Some of these results are doubtful; see the notes after them.", "values": {"formation_energy_eV_per_atom": -0.759, "energy_above_hull_meV_per_atom": 2, "cohesive_energy_eV_per_atom": 2.72, "band_gap_eV": 0.38, "gap_is_direct": true, "least_direct_gap_eV": 0.38, "density_g_per_cm3": 3.62, "volume_Å3_per_atom": 26.64, "magnetic_order": "antiferromagnetic", "kind_of_order_is_decided_in_this_method": false, "net_moment_μB_per_formula_unit": 0.0, "formation_energy_with_spin_orbit_eV_per_atom": -0.758, "band_gap_with_spin_orbit_eV": 0.39, "dimensions_of_bonding": 0, "is_polar": false, "nearest_neighbours_Å": {"Os–Cl": 2.31, "Te–Cl": 2.33}, "neighbours": {"Os": "6 Cl (2 at 2.31, 2 at 2.33 and 2 at 2.34 Å) [OsCl₆ octahedron]", "Te": "3 Cl (1 at 2.33, 1 at 2.34 and 1 at 2.35 Å) [TeCl₃ trigonal pyramid]", "Cl1, Cl3 and Cl4": "1 Os at 2.31 to 2.34 Å", "Cl2, Cl5 and Cl6": "1 Te at 2.33 to 2.35 Å"}, "lowest_mixture_of_other_formulas": [{"formula": "TeCl4", "space_group": "C2/c", "share_of_atoms": 0.667, "formation_energy_eV_per_atom": -0.803, "structure_is_from": "the Materials Project"}, {"formula": "OsCl4", "space_group": "Cmmm", "share_of_atoms": 0.333, "formation_energy_eV_per_atom": -0.676, "structure_is_from": "the Materials Project"}], "energy_above_that_mixture_meV_per_atom": 2}, "structure": {"cell": {"a": 6.461, "b": 6.927, "c": 10.538, "alpha": 70.94, "beta": 76.24, "gamma": 64.45}, "sites": [["Os", "1a", 0, 0, 0], ["Te", "2i", 0.249, 0.2559, 0.2474], ["Cl", "2i", -0.0045, 0.0219, 0.2169], ["Cl", "2i", 0.0343, 0.6947, 0.5687], ["Cl", "2i", 0.0813, 0.3194, 0.9041], ["Cl", "2i", 0.3926, 0.7903, 0.9935], ["Cl", "2i", 0.4323, 0.436, 0.308], ["Cl", "2i", 0.4863, 0.9032, 0.3591]], "relaxed_in": "r²SCAN+rVV10", "before_relaxation": {"source": "a calculated one from the Materials Project", "space_group": "P-1", "cell": {"a": 6.607, "b": 7.091, "c": 10.836, "alpha": 71.2, "beta": 76.75, "gamma": 63.73}, "sites": [["Os", "1a", 0, 0, 0], ["Te", "2i", 0.2527, 0.2565, 0.2411], ["Cl", "2i", 0.0058, 0.0226, 0.2096], ["Cl", "2i", 0.0275, 0.6908, 0.5833], ["Cl", "2i", 0.0691, 0.3171, 0.9065], ["Cl", "2i", 0.3892, 0.7954, 0.9898], ["Cl", "2i", 0.4291, 0.431, 0.3018], ["Cl", "2i", 0.4854, 0.9114, 0.3534]]}}, "notes_on_the_results": {"notes": ["The lowest orders that were compared lie within 1 meV per magnetic atom of each other, so in this method the crystal would order only below about 10 K, if at all, unless other pairs of spins couple more strongly.", "The strongest bonds, judged by their lengths, form separate OsCl₆ and TeCl₃ groups, and the shortest contact between those is Te–Cl at 2.88 Å.", "Learned potentials relaxed some other structures of this formula and put them higher, and DFT didn't calculate them, so one may still be lower.", "The magnetic order is undecided, since the lowest states are too close to rank with confidence.", "The gap depends on the order: in r²SCAN+rVV10 and on the same k-points, another state, with a net moment of 2.0 μB per formula unit, has a gap that is 0.13 eV narrower.", "Spin–orbit coupling changes the gap by at most a third, and on average narrows the direct gaps by under a third of the least one, so the bands are taken not to be inverted by it. Its band edges weren't searched for again with spin–orbit coupling, so its gap with that may be too wide."]}, "run_times": {"relaxation_and_ground_state": ["r²SCAN+rVV10 single point, 16 runs: from 7 s (15 atoms, 60 k-points, light settings) to 40 s (15 atoms, 144 k-points, spin-polarised) on 16 vCPUs, summing to 4.5 min.", "r²SCAN+rVV10 relaxation, 5 runs (spin-polarised): from 26 s (15 atoms, 120 k-points, 2 steps) to 2.5 min (30 atoms, 60 k-points, 6 steps) on 16 vCPUs (AMD EPYC), summing to 4.8 min.", "r²SCAN+rVV10 single point with band energies, 3 runs (30 atoms, spin-polarised): from 32 s (16 k-points, bands at 11 k-points) to 2.4 min (60 k-points, bands at 114 k-points) on 16 vCPUs (AMD EPYC), summing to 3.8 min.", "r²SCAN+rVV10+SOC single point with band energies (30 atoms, 16 k-points, bands at 11 k-points): 77 s on 16 vCPUs (AMD EPYC).", "Together these used 3.8 vCPU-hours."]}}